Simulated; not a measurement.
{"formula": "CaInGa2", "space_group": "P4/mmm", "property": "relaxed structure and formation energy", "method": {"name": "r²SCAN", "program": "dft", "known_error": "On alloys and other crystals with few anions or none in our tests, it missed measured formation enthalpies by 0.05 eV per atom and volumes by 1.5% on average. Its competing phases and elements may have used any of our builds. Put on one zero, their energies agreed within 0.13 meV per atom in nine of ten, but about one magnetic run in fifty ended in another state."}, "notes": ["A learned potential took the relaxation's first steps, and DFT finished it. No distortion of lower symmetry was looked for, except any that an order of spins or orbitals brings, so the crystal may be unstable against one.", "The hull is built from a list of measured and predicted phases of these elements, in the same method. Most of those were relaxed by a learned potential and then loosely by DFT, which in a few left the potential's cell as it was.", "The states at the Fermi level are averaged over about 0.1 eV.", "The formation energy is relative to fcc Ca, tetragonal In and α-Ga.", "Our list of phases has no other structure of this formula, so none was compared."], "structure": {"cell": {"a": 4.493, "c": 4.318}, "sites": [["Ca", "1a", 0, 0, 0], ["In", "1c", 0.5, 0.5, 0], ["Ga", "2e", 0, 0.5, 0.5]], "relaxed_in": "r²SCAN", "before_relaxation": {"source": "a calculated one from the Alexandria database", "space_group": "P4/mmm", "cell": {"a": 4.547, "c": 4.358}, "sites": [["Ca", "1a", 0, 0, 0], ["In", "1c", 0.5, 0.5, 0], ["Ga", "2e", 0, 0.5, 0.5]]}}, "values": {"formation_energy_eV_per_atom": -0.317, "energy_above_hull_meV_per_atom": 169, "cohesive_energy_eV_per_atom": 2.86, "band_gap_eV": 0.0, "states_at_fermi_level_per_eV_per_atom": 0.38, "unenhanced_sommerfeld_coefficient_mJ_per_K2_per_mol_of_atoms": 0.89, "density_g_per_cm3": 5.61, "volume_Å3_per_atom": 21.79, "magnetic_order": "none", "dimensions_of_bonding": 3, "is_polar": false, "nearest_neighbours_Å": {"Ca–Ga": 3.12, "In–Ga": 3.12}, "neighbours": {"Ca": "8 Ga at 3.12 Å and 4 In at 3.18 Å [cuboctahedron]", "In": "8 Ga at 3.12 Å and 4 Ca at 3.18 Å [cuboctahedron]", "Ga": "4 Ca at 3.12 Å, 4 In at 3.12 Å and 4 Ga at 3.18 Å [cuboctahedron]"}, "lowest_mixture_of_other_formulas": [{"formula": "CaGa4", "space_group": "I4/mmm", "share_of_atoms": 0.625, "formation_energy_eV_per_atom": -0.422, "structure_is_from": "the Materials Project"}, {"formula": "CaIn2", "space_group": "P6_3/mmc", "share_of_atoms": 0.375, "formation_energy_eV_per_atom": -0.594, "structure_is_from": "the Materials Project"}], "energy_above_that_mixture_meV_per_atom": 169}, "notes_on_the_results": {"notes": ["No moments survive from a start with parallel spins."]}, "run_times": {"relaxation_and_ground_state": ["The learned potential PET-MAD, first guess at the structure, which DFT may not use (4 atoms): 11 s on 4 vCPUs (Intel Xeon).", "r²SCAN single point, 3 runs (4 atoms): from 7 s (360 k-points, light settings) to 12 s (360 k-points, spin-polarised, light settings) on 4 vCPUs (Intel Xeon), summing to 29 s.", "r²SCAN relaxation (4 atoms, 384 k-points, 4 steps): 11 s on 4 vCPUs (Intel Xeon).", "r²SCAN relaxation (4 atoms, 2,420 k-points, 4 steps): 12 s on 16 vCPUs (Intel Xeon).", "r²SCAN single point with band energies (4 atoms, 490 k-points, bands at 224 k-points): 15 s on 4 vCPUs (Intel Xeon).", "Together these used 7.6 vCPU-minutes."]}}